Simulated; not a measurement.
{"formula": "SrYCuTeSe2", "space_group": "Cmcm", "property": "refractive index and optical absorption", "method": {"name": "r²SCAN+rVV10 by independent particles, moved to HSE06's gap, without excitons, local fields, phonons or spin–orbit coupling", "program": "dft", "known_error": "In our tests on 54 crystals with direct gaps over 1.2 eV, it missed the refractive index measured below the gap by 3% on average, while Abbe numbers were about a quarter too high, and absorption near the edge was often only half the measured."}, "notes": ["If p, d or f levels of Te form a band edge, spin–orbit coupling mixes them, which can brighten a weak or forbidden transition, though not one that parity forbids, and can shrink the spread between polarisations.", "The onsets share the error of HSE06's gap. In our tests on 80 compounds of Cu or Ag, HSE06 missed the measured gap by 0.35 eV on average, and was usually too narrow.", "Coordinates of k are in the reciprocal axes of the conventional cell.", "The remaining notes are on the crystal's structure and ground state.", "r²SCAN+rVV10 puts Cu's and Ag's filled d levels too high, so such a compound's gap is typically 0.6 to 1.1 eV too narrow, and can close."], "caution": "Some of these results are doubtful; see the notes after them.", "values": {"refractive_index_at_long_wavelengths": 2.62, "electronic_permittivity": 6.86, "refractive_index_at_589_nm": 2.87, "refractive_index_at_589_nm_by_polarisation": {"along a": 2.88, "along b": 2.79, "along c": 2.94}, "birefringence_at_long_wavelengths": 0.107, "birefringence_at_589_nm": 0.146, "abbe_number": null, "onset_of_direct_absorption_at_1_per_μm_eV": 2.48, "onset_above_band_gap_eV": 0.93, "onset_of_direct_absorption_at_10_per_μm_eV": 3.21, "direct_absorption_at_589_nm_per_μm": 0.45, "efficiency_of_an_ideal_solar_cell_0.5_μm_thick_by_direct_absorption_percent": 12.3}, "structure": {"cell": {"a": 4.127, "b": 13.916, "c": 11.101}, "sites": [["Sr", "4c", 0, 0.2251, 0.25], ["Y", "4a", 0, 0, 0], ["Cu", "4c", 0, 0.5261, 0.25], ["Te", "4c", 0, 0.9097, 0.25], ["Se", "8f", 0, 0.3689, 0.5724]], "relaxed_in": "r²SCAN+rVV10", "starting_structure": "a calculated one from the Open Quantum Materials Database"}, "ground_state": {"method": "r²SCAN+rVV10", "program": "dft", "energy_above_hull_meV_per_atom": 31, "magnetic_order": "none"}, "notes_on_the_results": {"notes": ["Every transition is moved up by 0.50 eV, which makes the least direct gap 1.65 eV, as in HSE06. The band gap in HSE06 is 1.55 eV, and without phonons nothing is absorbed between the two.", "The transition across r²SCAN+rVV10's least direct gap, at the zone-boundary point k = (0, 1, 0), is weak: its Kane energy 2|p|²/m is 0.01 eV, as a mean over polarisations (0.04 along a, 0.00 along b and 0.00 along c). The first transition at that point whose mean Kane energy is 1 eV or more lies 1.70 eV higher.", "Direct absorption that is under 1 per μm, but can still matter in a thick piece, begins at the least direct gap of 1.65 eV.", "Some polarisation reaches 1 per μm at 1.91 eV, and at 2.76 eV all of them do, a spread of 0.85 eV. By axis, it is first reached at 1.91 eV along a, 2.41 eV along b and 2.76 eV along c. In between, the strongest absorption falls back to 1.1 per μm, at 2.08 eV.", "Up to 9 eV, the mean ε₂, smoothed, has peaks of 12 at 3.9 eV and 8.4 at 6.0 eV.", "Light of 589 nm lies above the direct gap, so the index there is the real part of a complex one, which we haven't tested and which can change fast with the wavelength. The mean index rises by 0.2430 from 656 to 486 nm, for an Abbe number of 7.7, which doesn't count, since the crystal absorbs at or near those wavelengths.", "Sunlight (AM1.5G) offers 27.3 mA/cm² above the band gap of 1.55 eV, of which a film 500 nm thick on a mirror, with no reflection at its front, absorbs 10.9 by direct transitions. With only the radiative loss of a perfect absorber with that gap, a film's efficiency would be 12.3%.", "Spin–orbit coupling, which is left out, narrows the least direct gap by 0.12 eV, and may move the onsets by as much."]}, "run_times": {"this_property": ["HSE06 single point with band energies (12 atoms, 81 k-points, bands at 3 k-points): 67 s on 16 vCPUs (AMD EPYC).", "r²SCAN+rVV10 single point with independent-particle optics, 2 runs (12 atoms, 81 k-points): 40 s (1 k-point for the optics, 39 empty bands) and 11 min (78 empty bands) on 4 vCPUs (AMD EPYC).", "Together these used 66 vCPU-minutes."]}}